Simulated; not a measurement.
{"formula": "Nb3Ru3Ir2", "space_group": "Pmmm", "property": "Mössbauer parameters", "of": {"nucleus": "193Ir"}, "method": {"name": "r²SCAN", "program": "dft", "known_error": "These runs use's own PAW data, which differ from the ground state's."}, "notes": ["Spin–orbit coupling is left out, which can move the gradients at and beside Ir. In our tests it moved some heavy elements' by next to nothing, and Bi's in Bi₂Se₃ by over half."], "structure": {"cell": {"a": 3.786, "b": 3.948, "c": 8.191}, "sites": [["Nb", "1a", 0, 0, 0], ["Nb", "2r", 0, 0.5, 0.2767], ["Ru", "1c", 0, 0, 0.5], ["Ru", "1f", 0.5, 0.5, 0], ["Ru", "1h", 0.5, 0.5, 0.5], ["Ir", "2s", 0.5, 0, 0.2558]], "relaxed_in": "r²SCAN", "starting_structure": "a calculated one from the Alexandria database"}, "values": {"sites": {"Ir": {"isomer_shift_mm_per_s": 1.28, "quadrupole_splitting_mm_per_s": 0.6, "Vzz_1e21_V_per_m2": 3.59, "asymmetry": 0.71, "Vzz_axis": "along b"}}}, "ground_state": {"method": "r²SCAN", "program": "dft", "energy_above_hull_meV_per_atom": 41, "magnetic_order": "none"}, "notes_on_the_results": {"notes": ["The parameters are for atoms at rest. Velocities are for the γ ray of 73 keV. The splitting has the sign of eQVzz, for the ground level's tabulated quadrupole moment Q of +751 mb (Stone, IAEA, INDC(NDS)-0833, 2021).", "By Löwdin's projections in the DFT code, Ir's d orbitals hold 7.88 electrons, and dxy + dx²−y² − (dxz + dyz)/2 − dz² is −0.01, with z along the axis of Vzz. These counts move charge from anions to cations, so they compare only between sites with like neighbours, and to about 0.03 electron. A positive imbalance makes Vzz more positive, but uneven p orbitals, which aren't counted, often outweigh it.", "The isomer shift is against Ir metal, from the density at the nucleus by a straight line that is fitted to the measured shifts of 7 sites. So few sites make the known error itself unsure, and five of them are complex ions, which we calculated in salts of our own choice."]}, "run_times": {"this_property": ["r²SCAN single point with electric field gradients (8 atoms, 3,150 k-points): 3.2 min on 4 vCPUs (Intel Xeon).", "r²SCAN single point with electric field gradients on a coarser k-mesh as a check (8 atoms, 1,560 k-points): 1.9 min on 4 vCPUs (Intel Xeon).", "r²SCAN single point (8 atoms, 720 k-points): 60 s on 4 vCPUs (Intel Xeon).", "Together these used 24 vCPU-minutes."]}}